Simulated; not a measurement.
{"material": "Cmcm HfSi₂(021) on P6₃/mmc ZrNi₃(10-10)", "family": "joints between two conductors", "design": {"substrate": "ZrNi3", "film": "HfSi2", "fit": 1}, "method": "One abrupt interface between two stoichiometric slabs in vacuum, at 0 K, with the film strained to the substrate. Indices are on the axes of each space group's standard setting. Each crystal was relaxed beforehand in r²SCAN+rVV10 in VASP. The learned potential PET-MAD ranked its faces and endings, and with D3 chose the arrangement, and but for magnetic metals and some other magnets set the film's thinning and inner displacements and each slab's far face, which DFT holds as they are. r²SCAN+rVV10 in our DFT code (PAW, 480 eV, dipole correction) relaxed up to 6 Å on each side of the interface, and the same atoms of each slab alone, for up to three pairs of endings. The values are those of the pair with the highest work of separation less the cost of its two cuts, which is the potential's less what the bare slabs gain in DFT.", "check_against_measurements": {"summary": "The works were compared with published values for 30 pairs. The 6 pairs of solid elements, whose values rest on estimated surface energies, were 0.27 J/m² off (root mean square), but the 24 of a metal on a carbide, nitride or boride, mostly measured as liquid drops and then raised by 28% (the median by which the solid metals' calculated surface energies exceed their liquids' measured surface tensions), were 1.3 J/m² too high on average, and their differences hardly beat predicting none (1.15 against 1.26 J/m²). The work functions of 41 faces, nearly all of elements, were 0.31 eV off, and 0.11 eV too low on average. Works between other compounds, and the distance, are unchecked. About a fifth of the library was added after this comparison: most of its magnets, ordered alloys and semimetals, every crystal of over 24 atoms, and those with Pr, Nd or a noble gas.", "properties": {"work of separation": {"bar": "missed, with an error in a change of 1.18 J/m², against a bar of 0.45 and 1.44 for predicting no change", "least_change_taken_as_resolved": "1.45 J/m²"}, "contact potential": {"bar": "missed, with an error in a change of 0.41 eV, against a bar of 0.30 and 0.82 for predicting no change", "least_change_taken_as_resolved": "0.45 eV"}}}, "warnings": ["Nothing tests how far the two crystals would react in time, or whether this interface could be grown. Other faces, endings or oxygen contents can give very different values."], "caution": "Some of these results are doubtful; see the notes after them.", "substrate": {"formula": "ZrNi3", "space_group": "P6_3/mmc", "lattice_lengths_A": [5.248, 5.248, 4.263], "face": "(10-10)", "cells_in_the_ending": 1, "outer_planes_before_relaxing": "Ni₂, ZrNi at 0.8 Å, ZrNi at 2.4 Å", "on_the_relaxed_bare_face": "each element's outermost atom lies at a depth of 0.0 Å for Ni and 0.8 Å for Zr", "bare_work_function_eV": 4.9}, "film": {"formula": "HfSi2", "space_group": "Cmcm", "lattice_lengths_A": [3.649, 14.542, 3.638], "face": "(021)", "cells_in_the_ending": 1, "outer_planes_before_relaxing": "Si, Si at 0.3 Å, Hf₂ at 1.2 Å, Si at 2.0 Å", "on_the_relaxed_bare_face": "each element's outermost atom lies at a depth of 0.0 Å for Si and 1.2 Å for Hf", "note": "The lattice lengths are the unstrained crystal's, and the bare levels the strained film's.", "bare_work_function_eV": 4.88}, "fit": "3 cells of HfSi₂(021) on 4 of ZrNi₃(10-10), with [3-12] along [1-216], in 89.5 Å² and 168 atoms; the film is strained by +4.9% and −4.1% in the plane and +0.7% along its normal", "values": {"work_of_separation_J_per_m2": 3.91, "shortest_distance_across_A": 2.19, "contact_potential_eV": -0.02}, "standard_errors": {}, "definitions": {"work_of_separation_J_per_m2": "The energy to part the interface into two relaxed slabs, with the film still strained.", "shortest_distance_across_A": "The shortest distance between an atom of the substrate and one of the film.", "contact_potential_eV": "The film's work function less the substrate's, on the bare faces that join."}, "search": ["the learned potential PET-MAD, with D3's dispersion, relaxed 32 placings of 2 pairs of endings, and has a work of separation of 4.30 J/m² for this one", "ZrNi₃ ends, before relaxing and in one cell of its face, in Ni₂, ZrNi at 0.8 Å, ZrNi at 2.4 Å", "HfSi₂ ends, before relaxing and in one cell of its face, in Si, Si at 0.3 Å, Hf₂ at 1.2 Å, Si at 2.0 Å"], "other_endings": ["in the same DFT with ZrNi₃ ending in ZrNi, Ni₂ at 0.8 Å, Ni₂ at 2.2 Å, ZrNi at 3.0 Å, which ranks 0.43 J/m² behind: contact potential +0.94 eV and work of separation 3.41 J/m², with a bare work function of 3.94 eV for ZrNi₃ and Si–Ni nearest across (its joined cell's furthest atom, of Si, moved 0.45 Å)"], "bonding": "shortest distance across 2.19 Å (Si–Ni, the film's atom first); contacts within 1.17 times their covalent radii and 0.7 Å of both atoms' shortest: Si–Ni 19.0 per nm² at 2.19–2.53 Å, Hf–Ni 8.9 per nm² at 2.53–2.85 Å, Si–Zr 4.5 per nm² at 2.64–2.80 Å", "structure": {"cell_A": [[8.527, 5.248, 0.0], [-8.527, 5.248, 0.0], [0.0, 0.0, 40.32]], "symbols": "Ni Ni Ni Zr Zr Ni Ni Ni Ni Ni Ni Zr Zr Ni Ni Ni Ni Ni Ni Zr Zr Ni Ni Ni Ni Ni Ni Zr Zr Ni Ni Ni Ni Ni Ni Zr Zr Ni Ni Ni Ni Ni Ni Zr Zr Ni Ni Ni Ni Ni Ni Zr Zr Ni Ni Ni Ni Ni Ni Zr Zr Ni Ni Ni Ni Ni Ni Zr Zr Ni Ni Ni Ni Ni Ni Zr Zr Ni Ni Ni Ni Ni Ni Zr Zr Ni Ni Ni Ni Ni Ni Zr Zr Ni Ni Ni Si Si Hf Hf Si Si Si Si Hf Hf Si Si Si Si Hf Hf Si Si Si Si Hf Hf Si Si Si Si Hf Hf Si Si Si Si Hf Hf Si Si Si Si Hf Hf Si Si Si Si Hf Hf Si Si Si Si Hf Hf Si Si Si Si Hf Hf Si Si Si Si Hf Hf Si Si Si Si Hf Hf Si Si", "substrate_atoms": 96, "positions_from_the_learned_potential_A": [[-3.2, 6.48, 7.37], [5.33, 4.02, 7.37], [-1.07, 5.25, 7.98], [-1.06, 7.87, 8.07], [5.33, 5.25, 9.56], [-3.2, 7.87, 9.7], [-1.07, 6.66, 10.4], [-1.07, 9.08, 10.4], [5.33, 3.85, 11.81], [-3.2, 6.65, 11.81], [-1.07, 7.87, 12.51], [-1.07, 5.25, 12.61], [-3.2, 7.87, 14.13], [-3.2, 5.25, 14.23], [-1.08, 9.24, 14.98], [-1.08, 6.5, 14.98], [-3.18, 6.5, 16.38], [5.35, 4.0, 16.38], [7.47, 5.23, 17.09], [-0.97, 7.87, 17.37], [5.3, 5.38, 18.59], [-3.21, 7.87, 18.81], [-1.3, 6.49, 19.79], [-1.3, 9.26, 19.79], [1.07, 1.23, 7.37], [1.07, 4.02, 7.37], [-5.33, 5.25, 7.98], [3.2, 2.62, 8.07], [1.07, 5.25, 9.56], [1.07, 2.62, 9.7], [-5.33, 6.66, 10.4], [3.2, 3.84, 10.4], [1.07, 3.85, 11.81], [1.07, 1.4, 11.81], [3.2, 2.62, 12.51], [-5.33, 5.25, 12.61], [1.07, 2.62, 14.13], [-7.46, 5.25, 14.23], [3.2, 4.01, 14.96], [-5.32, 6.48, 14.96], [1.09, 1.21, 16.37], [1.09, 4.04, 16.37], [3.16, 5.26, 17.06], [3.19, 2.62, 17.23], [1.05, 5.31, 18.76], [1.13, 2.62, 18.99], [-5.34, 6.48, 19.54], [3.19, 4.02, 19.54], [1.07, 6.48, 7.37], [1.07, 9.27, 7.37], [3.2, 5.25, 7.98], [3.2, 7.87, 8.07], [-7.46, 5.25, 9.56], [1.07, 7.87, 9.7], [3.2, 6.66, 10.4], [-5.33, 3.84, 10.4], [1.07, 9.1, 11.81], [1.07, 6.65, 11.81], [3.2, 7.87, 12.51], [3.2, 5.25, 12.61], [1.07, 7.87, 14.13], [1.07, 5.25, 14.23], [-5.34, 4.04, 14.92], [3.19, 6.46, 14.92], [1.02, 6.42, 16.33], [1.02, 9.32, 16.33], [-5.37, 5.24, 17.06], [3.04, 7.87, 17.08], [-7.48, 5.18, 18.76], [1.08, 7.87, 20.28], [3.21, 6.68, 19.35], [-5.31, 3.81, 19.35], [5.33, 6.48, 7.37], [-3.2, 4.02, 7.37], [7.46, 5.25, 7.98], [-1.06, 2.62, 8.07], [-3.2, 5.25, 9.56], [-3.2, 2.62, 9.7], [-1.07, 1.41, 10.4], [-1.07, 3.84, 10.4], [-3.2, 3.85, 11.81], [5.33, 6.65, 11.81], [-1.07, 2.62, 12.51], [7.46, 5.25, 12.61], [-3.2, 2.62, 14.13], [5.33, 5.25, 14.23], [-1.06, 4.04, 14.95], [-1.06, 1.2, 14.95], [5.33, 6.49, 16.29], [-3.2, 4.01, 16.29], [-1.06, 5.26, 17.09], [-0.94, 2.62, 17.15], [-3.23, 5.11, 18.59], [-3.18, 2.62, 18.38], [-1.07, 1.38, 19.55], [-1.08, 3.86, 19.55], [1.44, 2.63, 32.95], [-2.54, 2.62, 32.53], [-5.23, 6.12, 31.79], [-0.42, 0.87, 31.67], [5.3, 6.12, 30.97], [1.6, 2.63, 30.63], [-0.6, 2.62, 29.65], [-4.14, 6.12, 29.25], [-6.9, 6.12, 28.6], [6.35, 6.12, 28.34], [3.59, 2.63, 27.66], [0.01, 2.62, 27.32], [-2.24, 2.62, 26.36], [-5.8, 6.11, 26.02], [-0.05, 0.88, 25.35], [-3.85, 7.87, 25.12], [1.9, 2.62, 24.44], [-1.68, 2.62, 24.01], [-3.86, 6.18, 23.08], [0.98, 0.93, 22.77], [6.67, 6.05, 22.04], [2.89, 2.62, 21.86], [0.2, 2.62, 21.06], [-3.54, 2.62, 20.52], [-7.09, 4.38, 32.95], [5.99, 4.37, 32.53], [3.3, 7.87, 31.79], [-0.42, 7.87, 31.67], [-3.22, 7.87, 30.97], [-6.93, 4.37, 30.63], [-0.6, 9.62, 29.65], [-4.14, 2.63, 29.25], [1.63, 7.87, 28.6], [-2.17, 7.87, 28.34], [-4.94, 4.38, 27.66], [0.01, 9.62, 27.32], [6.28, 4.37, 26.36], [2.73, 7.87, 25.99], [-0.04, 7.87, 25.33], [-3.85, 4.36, 25.05], [-6.6, 4.39, 24.37], [6.86, 4.4, 24.1], [-3.87, 2.62, 22.92], [1.14, 7.87, 22.78], [-1.61, 7.87, 22.22], [-5.5, 4.49, 21.78], [0.24, 9.7, 21.33], [5.07, 3.95, 20.78], [1.44, 6.12, 32.95], [-2.54, 6.12, 32.53], [3.3, 4.38, 31.79], [-0.42, 4.37, 31.67], [-3.22, 4.37, 30.97], [1.6, 6.12, 30.63], [-0.6, 6.12, 29.65], [4.39, 4.37, 29.25], [1.63, 4.37, 28.6], [-2.17, 4.37, 28.34], [3.59, 6.13, 27.66], [0.01, 6.12, 27.32], [-2.24, 6.12, 26.36], [2.72, 4.38, 26.02], [-0.06, 4.36, 25.35], [4.68, 6.13, 25.05], [1.93, 6.1, 24.37], [-1.66, 6.1, 24.1], [4.66, 4.31, 23.07], [0.98, 4.32, 22.77], [-1.86, 4.44, 22.04], [3.02, 6.0, 21.78], [0.24, 6.05, 21.33], [-3.46, 6.54, 20.78]], "relaxed_positions_A": [[-3.2, 6.48, 7.37], [5.33, 4.02, 7.37], [-1.07, 5.25, 7.98], [-1.06, 7.87, 8.07], [5.33, 5.25, 9.56], [-3.2, 7.87, 9.7], [-1.07, 6.66, 10.4], [-1.07, 9.08, 10.4], [5.33, 3.85, 11.81], [-3.2, 6.65, 11.81], [-1.07, 7.87, 12.51], [-1.07, 5.25, 12.61], [-3.2, 7.87, 14.13], [-3.2, 5.25, 14.23], [-1.07, 9.24, 14.98], [-1.07, 6.5, 14.98], [-3.17, 6.5, 16.38], [5.36, 3.99, 16.38], [7.48, 5.24, 17.07], [-0.97, 7.87, 17.38], [5.34, 5.37, 18.58], [-3.21, 7.87, 18.76], [-1.31, 6.5, 19.78], [-1.31, 9.24, 19.78], [1.07, 1.23, 7.37], [1.07, 4.02, 7.37], [-5.33, 5.25, 7.98], [3.2, 2.62, 8.07], [1.07, 5.25, 9.56], [1.07, 2.62, 9.7], [-5.33, 6.66, 10.4], [3.2, 3.84, 10.4], [1.07, 3.85, 11.81], [1.07, 1.4, 11.81], [3.2, 2.62, 12.51], [-5.33, 5.25, 12.61], [1.07, 2.62, 14.13], [-7.46, 5.25, 14.23], [3.21, 4.02, 14.95], [-5.32, 6.48, 14.95], [1.1, 1.21, 16.37], [1.1, 4.04, 16.37], [3.19, 5.26, 17.06], [3.19, 2.62, 17.21], [1.07, 5.31, 18.76], [1.14, 2.62, 19.01], [-5.32, 6.52, 19.51], [3.21, 3.98, 19.51], [1.07, 6.48, 7.37], [1.07, 9.27, 7.37], [3.2, 5.25, 7.98], [3.2, 7.87, 8.07], [-7.46, 5.25, 9.56], [1.07, 7.87, 9.7], [3.2, 6.66, 10.4], [-5.33, 3.84, 10.4], [1.07, 9.1, 11.81], [1.07, 6.65, 11.81], [3.2, 7.87, 12.51], [3.2, 5.25, 12.61], [1.07, 7.87, 14.13], [1.07, 5.25, 14.23], [-5.34, 4.03, 14.93], [3.19, 6.47, 14.93], [1.04, 6.43, 16.33], [1.04, 9.32, 16.33], [-5.34, 5.23, 17.06], [3.05, 7.87, 17.13], [-7.46, 5.19, 18.76], [1.1, 7.87, 20.26], [3.28, 6.67, 19.38], [-5.25, 3.83, 19.38], [5.33, 6.48, 7.37], [-3.2, 4.02, 7.37], [7.46, 5.25, 7.98], [-1.06, 2.62, 8.07], [-3.2, 5.25, 9.56], [-3.2, 2.62, 9.7], [-1.07, 1.41, 10.4], [-1.07, 3.84, 10.4], [-3.2, 3.85, 11.81], [5.33, 6.65, 11.81], [-1.07, 2.62, 12.51], [7.46, 5.25, 12.61], [-3.2, 2.62, 14.13], [5.33, 5.25, 14.23], [-1.05, 4.04, 14.94], [-1.05, 1.21, 14.94], [5.33, 6.48, 16.3], [-3.2, 4.01, 16.3], [-1.04, 5.26, 17.07], [-0.94, 2.62, 17.16], [-3.19, 5.13, 18.58], [-3.16, 2.62, 18.38], [-1.04, 1.38, 19.56], [-1.04, 3.86, 19.56], [1.38, 2.63, 33.01], [-2.6, 2.62, 32.58], [-5.28, 6.12, 31.84], [-0.48, 0.87, 31.72], [5.25, 6.12, 31.03], [1.54, 2.62, 30.68], [-0.66, 2.62, 29.7], [-4.2, 6.12, 29.31], [-6.95, 6.12, 28.65], [6.3, 6.12, 28.39], [3.53, 2.63, 27.71], [-0.04, 2.62, 27.38], [-2.3, 2.62, 26.41], [-5.86, 6.12, 26.08], [-0.11, 0.88, 25.4], [-3.9, 7.87, 25.12], [1.86, 2.62, 24.46], [-1.73, 2.62, 24.07], [-3.88, 6.17, 23.08], [0.97, 0.92, 22.79], [6.68, 6.06, 22.1], [2.88, 2.62, 21.86], [0.17, 2.62, 21.11], [-3.45, 2.62, 20.55], [-7.14, 4.37, 33.01], [5.93, 4.37, 32.58], [3.25, 7.87, 31.84], [-0.48, 7.87, 31.72], [-3.28, 7.87, 31.03], [-6.99, 4.37, 30.68], [-0.66, 9.62, 29.7], [-4.2, 2.62, 29.31], [1.57, 7.87, 28.65], [-2.23, 7.87, 28.39], [-5.0, 4.38, 27.71], [-0.04, 9.62, 27.38], [6.23, 4.37, 26.41], [2.68, 7.87, 26.05], [-0.1, 7.87, 25.38], [-3.89, 4.36, 25.1], [-6.65, 4.39, 24.4], [6.79, 4.4, 24.15], [-3.87, 2.62, 22.97], [1.09, 7.87, 22.79], [-1.64, 7.87, 22.25], [-5.53, 4.44, 21.82], [0.22, 9.69, 21.32], [5.07, 3.93, 20.78], [1.38, 6.12, 33.01], [-2.6, 6.12, 32.58], [3.25, 4.37, 31.84], [-0.48, 4.37, 31.72], [-3.28, 4.37, 31.03], [1.54, 6.12, 30.68], [-0.66, 6.12, 29.7], [4.33, 4.37, 29.31], [1.57, 4.37, 28.65], [-2.23, 4.37, 28.39], [3.53, 6.13, 27.71], [-0.04, 6.12, 27.38], [-2.3, 6.12, 26.41], [2.67, 4.38, 26.08], [-0.11, 4.36, 25.4], [4.63, 6.13, 25.1], [1.88, 6.11, 24.4], [-1.74, 6.09, 24.15], [4.65, 4.33, 23.08], [0.97, 4.33, 22.79], [-1.84, 4.43, 22.1], [2.99, 6.06, 21.82], [0.22, 6.05, 21.32], [-3.46, 6.56, 20.78]], "largest_force_eV_per_A": 0.019}, "notes_on_the_results": {"warnings": ["The joined cell has rearranged, moving an atom of Ni in ZrNi₃ by 1.5 Å, and another search could end elsewhere."]}, "run_times": ["structure search with the learned potential PET-MAD and D3 (168 atoms): 384 s on 16 vCPUs (AMD EPYC).", "r²SCAN+rVV10 relaxation of a slab in our DFT code, 5 runs (72 to 168 atoms): 143 to 988 s each on 16 vCPUs (AMD EPYC, Intel Xeon).", "r²SCAN+rVV10 single point of a slab in our DFT code, 5 runs (72 to 168 atoms): 48 to 1,232 s each on 16 vCPUs (AMD EPYC, Intel Xeon)."]}